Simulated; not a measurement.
{"formula": "SrZn2Sb2", "space_group": "P-3m1", "property": "relaxed structure and formation energy", "method": {"name": "r²SCAN+rVV10", "program": "dft", "known_error": "On compounds with a large volume per atom in our tests, it missed measured formation enthalpies by 0.06 eV per atom and volumes by 1.7% on average."}, "notes": ["A learned potential took the relaxation's first steps, and DFT finished it. No distortion of lower symmetry was looked for, except any that an order of spins or orbitals brings, so the crystal may be unstable against one.", "The values with spin–orbit coupling rest on a further run, with no atom moved. All the others leave it out.", "The hull is built from a list of measured and predicted phases of these elements, in the same method. Most of those were relaxed by a learned potential and then loosely by DFT, which in a few left the potential's cell as it was."], "caution": "Some of these results are doubtful; see the notes after them.", "values": {"formation_energy_eV_per_atom": -0.593, "energy_above_hull_meV_per_atom": 0, "cohesive_energy_eV_per_atom": 2.77, "band_gap_eV": 0.0, "states_at_fermi_level_per_eV_per_atom": 0.01, "unenhanced_sommerfeld_coefficient_mJ_per_K2_per_mol_of_atoms": 0.02, "density_g_per_cm3": 5.73, "volume_Å3_per_atom": 26.78, "magnetic_order": "none", "formation_energy_with_spin_orbit_eV_per_atom": -0.593, "band_gap_with_spin_orbit_eV": 0.0, "states_at_fermi_level_with_spin_orbit_per_eV_per_atom": 0.013, "dimensions_of_bonding": 3, "is_polar": false, "nearest_neighbours_Å": {"Zn–Sb": 2.69, "Sr–Sb": 3.32}, "neighbours": {"Sr": "6 Sb at 3.32 Å and 6 Zn at 3.83 Å", "Zn": "4 Sb (3 at 2.69 and 1 at 2.78 Å), 3 Zn at 3.30 Å and 3 Sr at 3.83 Å", "Sb": "4 Zn (3 at 2.69 and 1 at 2.78 Å) and 3 Sr at 3.32 Å"}, "lowest_mixture_of_other_formulas": [{"formula": "SrZnSb2", "space_group": "Pnma", "share_of_atoms": 0.742, "formation_energy_eV_per_atom": -0.69, "structure_is_from": "the Materials Project"}, {"formula": "Sr4Zn51", "space_group": "R-3", "share_of_atoms": 0.2, "formation_energy_eV_per_atom": -0.218, "structure_is_from": "the Materials Project"}, {"formula": "ZnSb", "space_group": "Pbca", "share_of_atoms": 0.058, "formation_energy_eV_per_atom": -0.055, "structure_is_from": "the Materials Project"}], "energy_above_that_mixture_meV_per_atom": -34}, "measured": ["Measured at an unlisted temperature: a = 4.500 Å and c = 7.716 Å (Zeitschrift für Naturforschung B 33, 382, 1978; COD 7221361). The relaxed volume is 1.1% smaller. In the measured cell, the relaxed fractional coordinates put every atom within 0.02 Å of its measured place.", "The measured thermal conductivity of the lattice is 2.1 W/(m K) (quoted by Gvozdetskyi et al., Materials, 2018).", "Measured: band gap 0.27 eV (polycrystal, thermal gap from the Seebeck maximum).", "Measured: volume 27.06 Å³/atom (diffraction)."], "structure": {"cell": {"a": 4.486, "c": 7.681}, "sites": [["Sr", "1a", 0, 0, 0], ["Zn", "2d", "1/3", "2/3", 0.3673], ["Sb", "2d", "1/3", "2/3", 0.7293]], "relaxed_in": "r²SCAN+rVV10", "before_relaxation": {"source": "a measured one from the Crystallography Open Database", "space_group": "P-3m1", "cell": {"a": 4.5, "c": 7.716}, "sites": [["Sr", "1a", 0, 0, 0], ["Zn", "2d", "1/3", "2/3", 0.3689], ["Sb", "2d", "1/3", "2/3", 0.7312]]}}, "notes_on_the_results": {"notes": ["The states at the Fermi level are averaged over about 0.1 eV. The mesh of k-points doesn't resolve so few, so they and the Sommerfeld coefficient are only rough.", "The formation energy is relative to fcc Sr (ferromagnetic in r²SCAN+rVV10, unlike the real metal; the moments lower it by about 8 meV per atom), hcp Zn and rhombohedral Sb.", "Learned potentials relaxed some other structures of this formula and put them higher, and DFT didn't calculate them, so one may still be lower. The nearest is in space group Pnma, and is estimated to lie about 20 meV per atom higher.", "The relaxed crystal is itself among the listed phases, one from the Materials Project, and the Materials Project or the COD lists a sample in its space group.", "No lower state came from starting with parallel spins.", "Any gap is under 0.05 eV, as the valence and conduction bands touch or nearly do.", "With spin–orbit coupling it has no gap, as the valence and conduction bands overlap by at least 0.13 eV. Without it there is none, as they touch.", "Its bands, in r²SCAN+rVV10, touch or overlap only slightly, and that functional can close a real gap."]}, "run_times": {"relaxation_and_ground_state": ["r²SCAN+rVV10 single point, 5 runs (5 atoms): from 5 s (288 k-points, light settings) to 41 s (288 k-points, spin-polarised, light settings) on 4 vCPUs, summing to 1.7 min.", "r²SCAN+rVV10 relaxation (5 atoms, 320 k-points, 4 steps): 88 s on 4 vCPUs (Intel Xeon).", "r²SCAN+rVV10 single point with band energies, 2 runs (5 atoms, 375 k-points): 8 s (bands at 679 k-points) and 9 s (bands at 203 k-points) on 16 vCPUs.", "r²SCAN+rVV10 single point with band energies (5 atoms, 375 k-points, bands at 9 k-points): 21 s on 4 vCPUs (Intel Xeon).", "r²SCAN+rVV10 single point with density of states (5 atoms, 196 k-points, 1,568-point k-mesh for the density of states): 28 s on 4 vCPUs (Intel Xeon).", "r²SCAN+rVV10+SOC single point with density of states (5 atoms, 196 k-points, 1,568-point k-mesh for the density of states): 41 s on 16 vCPUs (Intel Xeon).", "r²SCAN+rVV10+SOC single point with band energies (5 atoms, 196 k-points, bands at 10 k-points): 9 s on 16 vCPUs (AMD EPYC).", "Together these used 34 vCPU-minutes."]}}